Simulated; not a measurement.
{"formula": "CsLiCl2", "space_group": "C2/c", "property": "relaxed structure and formation energy", "method": {"name": "r²SCAN+rVV10", "program": "dft", "known_error": "On compounds with a large volume per atom in our tests, it missed measured formation enthalpies by 0.06 eV per atom and volumes by 1.7% on average. Its competing phases and elements may have used any of our builds. Put on one zero, their energies agreed within 0.13 meV per atom in nine of ten, but about one magnetic run in fifty ended in another state."}, "notes": ["A learned potential took the relaxation's first steps, and DFT finished it. No distortion of lower symmetry was looked for, except any that an order of spins or orbitals brings, so the crystal may be unstable against one.", "The hull is built from a list of measured and predicted phases of these elements, in the same method. Most of those were relaxed by a learned potential and then loosely by DFT, which in a few left the potential's cell as it was.", "A label such as Cl1 counts that element's sites, in the structure's order.", "The formation energy is relative to bcc Cs, bcc Li and Cl₂ molecules.", "The gap of a halide in r²SCAN+rVV10 is typically 25 to 35% too narrow, by our tests."], "values": {"formation_energy_eV_per_atom": -2.233, "energy_above_hull_meV_per_atom": 2, "cohesive_energy_eV_per_atom": 3.49, "band_gap_eV": 5.94, "gap_is_direct": true, "least_direct_gap_eV": 5.94, "density_g_per_cm3": 3.03, "volume_Å3_per_atom": 28.89, "magnetic_order": "none", "dimensions_of_bonding": 3, "is_polar": false, "nearest_neighbours_Å": {"Li–Cl": 2.3, "Cs–Cl": 3.46}, "neighbours": {"Cs": "8 Cl at 3.46 to 3.74 Å", "Li": "4 Cl at 2.30 to 2.35 Å [LiCl₄ tetrahedron, angles 102 to 121°]", "Cl1": "2 Li at 2.30 Å (170° apart) and 4 Cs (2 at 3.60 and 2 at 3.70 Å)", "Cl2": "2 Li at 2.31 Å (114° apart) and 4 Cs (2 at 3.52 and 2 at 3.60 Å)", "Cl3": "2 Li at 2.34 and 2.35 Å (78° apart) and 4 Cs at 3.46 to 3.74 Å"}, "shortest_distances_of_other_pairs_Å": {"Li–Li": 2.94}, "lowest_mixture_of_other_formulas": [{"formula": "Cs3Li2Cl5", "space_group": "Imm2", "share_of_atoms": 0.833, "formation_energy_eV_per_atom": -2.257, "structure_is_from": "the Materials Project"}, {"formula": "LiCl", "space_group": "Fm-3m", "share_of_atoms": 0.167, "formation_energy_eV_per_atom": -2.126, "structure_is_from": "the Materials Project"}], "energy_above_that_mixture_meV_per_atom": 2}, "structure": {"cell": {"a": 7.164, "b": 13.422, "c": 9.691, "beta": 97.26}, "sites": [["Cs", "8f", 0.2216, 0.0983, 0.4364], ["Li", "8f", 0.2409, 0.1974, 0.8665], ["Cl", "4e", 0, 0.3168, 0.25], ["Cl", "4e", 0, 0.8969, 0.25], ["Cl", "8f", 0.2004, 0.3677, 0.9081]], "relaxed_in": "r²SCAN+rVV10", "before_relaxation": {"source": "a calculated one from the Materials Project", "space_group": "C2/c", "cell": {"a": 7.251, "b": 13.649, "c": 9.763, "beta": 97.3}, "sites": [["Cs", "8f", 0.2239, 0.0961, 0.4362], ["Li", "8f", 0.2413, 0.1979, 0.8654], ["Cl", "4e", 0, 0.3135, 0.25], ["Cl", "4e", 0, 0.8951, 0.25], ["Cl", "8f", 0.2019, 0.3659, 0.9097]]}}, "notes_on_the_results": {"notes": ["Through its 4 Cl, Li shares an edge with 1 Li, and corners with 2 Li (Li–Cl–Li 114 to 170°). That count leaves out Cs.", "Another structure of this formula, one from the Materials Project in space group P4/nmm, lies 1 meV per atom above the crystal, which counts as a tie, and its volume is about 4% smaller.", "No moments survive from a start with parallel spins.", "The band gap is direct, at Γ."]}, "run_times": {"relaxation_and_ground_state": ["r²SCAN+rVV10 single point, 2 runs (16 atoms): 9 s (24 k-points, spin-polarised) and 10 s (96 k-points) on 16 vCPUs (AMD EPYC).", "r²SCAN+rVV10 relaxation (16 atoms, 24 k-points, 4 steps): 9 s on 16 vCPUs (AMD EPYC).", "r²SCAN+rVV10 single point with band energies (16 atoms, 24 k-points, bands at 66 k-points): 10 s on 16 vCPUs (AMD EPYC).", "r²SCAN+rVV10 single point with band energies (16 atoms, 24 k-points, bands at 5 k-points): 11 s on 4 vCPUs (AMD EPYC).", "Together these used 11 vCPU-minutes."]}}